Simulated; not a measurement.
{"property": "adsorption energy", "adsorbate": "AlMe3", "adsorbate_name": "trimethylaluminium", "adsorbate_formula": "C3H9Al", "surface": "a free monolayer of MoSe₂", "series": ["Adsorption of the methylaluminium chlorides on a free monolayer of MoSe₂, changing the number of Cl", "Adsorption of compounds of Al on a free monolayer of MoSe₂, changing the ligands", "Adsorption of the compounds MMe3 on a free monolayer of MoSe₂, changing the central atom M", "Adsorption of AlMe3 on layered materials, changing the material"], "definition": "The energy of the slab with one adsorbate, less those of the relaxed clean slab and the free adsorbate, so that a negative one means binding. It has no zero-point, thermal or spin–orbit term.", "method": "Plane-wave PAW DFT, with a dipole correction and Gaussian smearing of 0.01 eV, extrapolated to none. r²SCAN+rVV10 relaxed the slabs at a cutoff of 570 eV with a shifted 2×2 mesh. rev-vdW-DF2, RPBE-D3, HSE06-D3 and ωB97M-V are self-consistent single points on those structures, at 510 eV (570 for ωB97M-V). D3 is the dftd3 library's, with zero damping for RPBE and Becke–Johnson damping for HSE06. The free adsorbate is in a box, at Γ, relaxed from a conformer that the learned potential OrbMol chose. The DFT code's cutoffs are the middle of a smooth edge, and its single points have its search for lower electronic states. The slab's runs have no spin, and that with the adsorbate was tested for a magnetic state.", "slab": "The sheet has the bulk crystal's lattice, and one atom is held so that it can't drift. Its cell has 32 Se and 16 Mo, and one adsorbate on one side, which is 0.66 per nm².", "search": "The learned potential PET-MAD with D3 and another learned potential proposed poses from 240 starts and 48 further moves. DFT took a few steps in 10 trials, and went on to relax 4. The search was for the whole molecule, and didn't look for its reactions, whose products may lie much lower. Starts were put in contact, so a barrier may lie between the gas and a structure here.", "known_errors": "Against 9 measured energies of hydrocarbons, N₂ and CO on graphite or graphene, r²SCAN+rVV10 passed our check. It missed them by 0.01 eV on average (3% of their mean), and changes between like cases by 0.02 eV (7%). The other methods' errors in the energies were 6% in rev-vdW-DF2 and 6% in RPBE-D3. None of those adsorbates had Al, so this case counts as unchecked. In 76 adsorptions of molecules on silicon and, less often, its oxide and nitride, mostly weak ones, the mean differences from our values corrected to CCSD(T) were 8% (0.05 eV) for r²SCAN+rVV10, 10% for rev-vdW-DF2, 12% for ωB97M-V, 15% for RPBE-D3 and 17% for HSE06-D3. In 70 random cases, two searches that were at least as thorough as this one differed by over 0.05 eV in five (by up to 1.2 eV, or about 50%), and in a sixth only one of them found a minimum with the molecule whole. So a lower structure is missed in a few per cent or more. In 25 cases, 1.3 to 2 times the area moved the energy by 0.02 eV on average (1%), and 0.19 at most. In 27 cases on nine crystalline faces, a slab half as thick again moved it by 0.01 eV on average (1%) and 0.08 at most, but on rutile TiO₂(110) the thickness moved it by up to 0.3 eV (12%).", "notes": ["The energies count from a single molecule, but its vapour can be largely dimers or larger clusters, from which it would bind less strongly."], "adsorption_energy_eV": {"r²SCAN+rVV10": -0.54, "rev-vdW-DF2": -0.5, "RPBE-D3": -0.61, "HSE06-D3": -0.81, "ωB97M-V": -0.63}, "agreement": "The 5 functionals agree on the sign. They span 0.31 eV, or 57% of r²SCAN+rVV10's value.", "the_same_from_half_of_Al2Me6_eV": {"r²SCAN+rVV10": 0.02, "rev-vdW-DF2": -0.06, "RPBE-D3": -0.2, "HSE06-D3": -0.29, "ωB97M-V": -0.14}, "log10_of_the_desorption_rate_per_s": {"about": "Only an estimate, which takes the binding energy for the barrier. Its prefactor of 1e16 per second is assumed, and could be off by two or three powers of ten. Each 0.1 eV of error in the energy is about another, and r²SCAN+rVV10 mostly binds too strongly, so the true rate is probably higher, and may lie outside the range. A reaction may come first.", "150 °C": {"r²SCAN+rVV10": 10, "range_over_the_functionals": [6, 10]}, "300 °C": {"r²SCAN+rVV10": 11, "range_over_the_functionals": [9, 12]}}, "in_r²SCAN+rVV10": {"geometry": {"about": "A bond here is a distance within 0.4 Å of the sum of two covalent radii, or 0.3 Å with H, and a partial one within about 0.7 Å.", "binding": "Its Al is near enough to the surface's Se for a long or partial bond.", "bonds_to_the_surface": {"adsorbate Al (which had bonds to 3 C) to surface Se (which had bonds to 3 Mo)": {"ang": [2.94], "bond_index_ICOBI": [0.27]}}, "height_of_its_lowest_Al_over_the_outermost_Se_ang": 2.95, "angles_free_and_adsorbed_deg": {"at its bonded Al": [[120.0, 120.0, 120.0], [118.0, 118.1, 118.1]]}, "largest_move_in_the_slab_but_for_H_ang": {"Se": 0.02}, "shortest_distance_to_its_periodic_images_ang": 8.72}, "parts_of_the_energy_eV": {"straining_the_slab": 0.01, "straining_the_adsorbate": 0.09, "joining_the_two_in_those_shapes": -0.64}, "rVV10's_term_within_the_whole_eV": -0.34, "bader_charges_e": {"net_on_the_adsorbate's_atoms": -0.01, "at_its_closest_bonds_before_and_after": {"adsorbate Al (which had bonds to 3 C)": [2.35, 2.34], "surface Se (which had bonds to 3 Mo)": [-0.54, -0.65]}}, "dipole_of_the_free_adsorbate_debye": 0.0, "shift_of_the_vacuum_level_on_adsorption_eV": 0.22, "structure": {"about": "In Å, from the slab's nearest atom, with z along the outward normal.", "cell_ang": [[13.222, 0.0, 0.0], [-6.611, 11.45, 0.0], [0.0, 0.0, 24.0]], "adsorbate": ["Al 0.00 0.01 2.94", "C -0.71 -1.80 3.21", "H -0.64 -2.00 4.29", "H -0.15 -2.59 2.72", "H -1.76 -1.91 2.95", "C -1.20 1.53 3.21", "H -2.17 1.44 2.72", "H -0.77 2.50 2.95", "H -1.41 1.57 4.29", "C 1.93 0.29 3.21", "H 2.07 0.46 4.29", "H 2.55 -0.57 2.95", "H 2.33 1.17 2.71"], "nearest_atoms_of_the_slab": ["Se 0.00 0.00 0.00", "Se 3.32 0.00 -0.02", "Se -1.66 2.88 -0.02", "Se -1.66 -2.88 -0.02", "Se 1.65 2.87 0.00", "Se 1.66 -2.87 0.00", "Se -3.31 0.00 0.00", "Se 4.96 2.86 -0.01", "Se -4.96 2.86 -0.01", "Se 0.00 -5.73 -0.01"]}}, "orbital_levels_from_the_vacuum_eV": {"about": "A thin slab's edges differ from a thick crystal's, and may be those of either face. An empty level within 1.2 eV of the vacuum is left out.", "r²SCAN+rVV10": {"clean_slab_over_the_whole_zone": {"highest_filled": -5.58, "lowest_empty": -4.02}, "free_adsorbate": {"highest_filled": -6.51}, "with_the_adsorbate_on_the_mesh": {"highest_filled": -5.84, "lowest_empty": -4.19, "shares_of_those_on_the_adsorbate": [0.0, 0.0]}}, "HSE06": {"clean_slab_over_the_whole_zone": {"highest_filled": -5.73, "lowest_empty": -3.82}, "free_adsorbate": {"highest_filled": -7.15}, "with_the_adsorbate_on_the_mesh": {"highest_filled": -6.01, "lowest_empty": -4.0, "shares_of_those_on_the_adsorbate": [0.0, 0.0]}}}, "runs_below": "They are those on the slab with its adsorbate, and any that ran out of memory. The references' had like inputs, and are left out with their warnings. The first steps were stopped after six on purpose, which the DFT code can call a failure.", "run_times": ["relaxations with a learned potential, and not DFT (61 atoms): 30 s on one shared H100.", "search for poses with the learned potential PET-MAD-S 1.6.0 and D3 (61 atoms): 793 s on 16 vCPUs (Intel Xeon).", "r²SCAN+rVV10 first steps from several poses in the DFT code, 3 runs (61 atoms): 507 to 1,528 s each on 8 vCPUs (AMD EPYC).", "r²SCAN+rVV10 relaxation, 4 runs (61 atoms): 115 to 1,618 s each on 8 vCPUs (AMD EPYC).", "r²SCAN+rVV10 single point, 2 runs (61 atoms): 446 to 710 s each on 16 vCPUs (AMD EPYC).", "rev-vdW-DF2 and RPBE single points (61 atoms): 114 s on 8 vCPUs (AMD EPYC).", "HSE06 single point (61 atoms): 22 s on one H200.", "ωB97M-V single point (61 atoms): 61 s on one H200.", "run in the DFT code that needed more memory: 50 s on 8 vCPUs (AMD EPYC)."]}